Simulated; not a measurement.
{"formula": "MgNi2O4", "space_group": "I4_1/a", "property": "Raman spectrum", "method": {"name": "harmonic modes at Γ, from force constants by displacements in r²SCAN+U", "program": "The DFT code, with our own scripts for the modes and their symmetries", "known_error": "In our tests on 11 magnets with a gap, ten of them with a U, half of 62 measured Raman lines were met within 1.2%, and nine in ten within 3.8%."}, "notes": ["Only a few kinds of bond are examined in naming a mode's motion, so it may also stretch others.", "Scattering by magnons is left out.", "The remaining notes are on the crystal's structure and ground state.", "In our tests on oxides, the gap in r²SCAN with a U missed measured ones by 0.5 eV on average, and was about as often too wide as too narrow.", "r²SCAN+U can choose the wrong magnetic order, or give one to a crystal that really has none."], "values": {"lines_allowed_by_symmetry": 11, "strongest_line_cm-1": null, "strongest_line_percent_of_area": null, "strongest_line_efficiency_1e-9_per_cm_per_sr": null, "total_efficiency_1e-9_per_cm_per_sr": null, "lines": [{"frequency_cm-1": 251, "symmetry": "Eg", "kinetic_energy_and_motion": "O 55%, Mg 45%"}, {"frequency_cm-1": 284, "symmetry": "Bg", "kinetic_energy_and_motion": "Mg 64%, O 36%"}, {"frequency_cm-1": 292, "symmetry": "Ag", "kinetic_energy_and_motion": "O 100%; stretches Ni–O"}, {"frequency_cm-1": 342, "symmetry": "Eg", "kinetic_energy_and_motion": "O 73%, Mg 27%"}, {"frequency_cm-1": 367, "symmetry": "Bg", "kinetic_energy_and_motion": "O 92%; stretches Ni–O"}, {"frequency_cm-1": 415, "symmetry": "Ag", "kinetic_energy_and_motion": "O 100%; stretches Ni–O"}, {"frequency_cm-1": 491, "symmetry": "Eg", "kinetic_energy_and_motion": "O 84%, Mg 16%"}, {"frequency_cm-1": 520, "symmetry": "Bg", "kinetic_energy_and_motion": "O 82%, Mg 18%"}, {"frequency_cm-1": 579, "symmetry": "Bg", "kinetic_energy_and_motion": "O 90%"}, {"frequency_cm-1": 609, "symmetry": "Eg", "kinetic_energy_and_motion": "O 88%; stretches Mg–O and Ni–O"}, {"frequency_cm-1": 672, "symmetry": "Ag", "kinetic_energy_and_motion": "O 100%"}], "optical_modes_by_where_symmetry_allows_them": {"Raman": "3Ag + 4Bg + 4Eg", "infrared": "6Au + 6Eu", "neither Raman nor infrared": "6Bu"}}, "structure": {"origin_choice": 2, "cell": {"a": 5.871, "c": 8.061}, "sites": [["Mg", "4a", 0, 0.25, 0.125], ["Ni", "8d", 0, 0, 0.5], ["O", "16f", 0.0265, 0.0212, 0.7339]], "relaxed_in": "r²SCAN+U (U = 2.4 eV on Ni)", "starting_structure": "a calculated one from the Materials Project"}, "ground_state": {"method": "r²SCAN+U", "program": "dft", "energy_above_hull_meV_per_atom": 33, "magnetic_order": "ferromagnetic"}, "notes_on_the_results": {"notes": ["The lines' areas aren't calculated. The DFT code gives a magnet's only in a GGA, and in PBEsol without a U this one has no gap, or almost none.", "A separate calculation of its harmonic spectrum, by frozen waves, found no imaginary mode at its own wavevectors.", "The remaining notes are on the crystal's structure and ground state.", "Another structure of this formula, one from our own calculations in space group Imma, lies 30 meV per atom below the crystal."]}, "run_times": {"this_property": ["r²SCAN+U finite-difference Γ-point phonons with their ground state (14 atoms, 192 k-points, spin-polarised): 3.0 min on 16 vCPUs (AMD EPYC).", "PBEsol single point (14 atoms, 4×4×4 k-mesh, spin-polarised): 7 s on 4 vCPUs (AMD EPYC).", "Together these used 48 vCPU-minutes."]}}